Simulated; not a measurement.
{"material": "amorphous Si₅₃B₃₃Zr₁₄ oxynitride with 37% N", "family": "silicate glasses and oxynitrides", "design": {"base": "Si", "second": "B", "second_percent": 33, "third": "Zr", "third_percent": 14, "fourth": null, "fourth_percent": 0, "nitrogen": 37}, "nominal_atomic_percent": {"B": 12.95, "N": 22.48, "O": 38.28, "Si": 20.8, "Zr": 5.49}, "method": "One cell of this glass, which learned potentials quenched from the melt and DFT then relaxed. One cell's values scatter about the glass's. Springs kept the hot anions from pairing. So fast a quench leaves more disorder than a real glass has, and the composition may really crystallise or unmix. VASP then calculated the cells in r²SCAN+rVV10 at one k-point, without spin. A cell counts as relaxed if no force is over 0.15 eV/Å. A learned potential proposes how the ions follow a strain or a field, and directions in which it slides are pinned. That can leave one cell's modulus a fifth too high. The moduli are Voigt's averages, an upper bound. Neighbours are counted within 1.32 times the cation's usual distance to its three nearest anions, and their means are over the cations. The mean bond length averages each kind of bond's median. The formation energy is from the elements' crystals and molecules, whose runs had their own cutoff and k-meshes, with no correction. The electrons' responses are plain r²SCAN's. The spectrum is of independent electrons on a finer mesh, with the empty bands raised by HSE06's shift. Tauc's line is fitted where α is 30,000 to 100,000 per cm, and no gap is given where it ends well below the cells' lowest transitions. The index is at 633 nm, from ε∞ in a finite field, with that spectrum's dispersion.", "check_against_measurements": {"summary": "Against measurements on dense films and bulk glasses of oxides and oxynitrides, this method's mean error, and its root-mean-square error in a change, were: density 1% low and 5% (45 cases); Young's modulus 18% low and 21% (29 cases); index 1% high and 3% (34 cases); dielectric constant κ 3% low and 37% (76 cases); Tauc gap 13% low and 23% (31 cases, and 1 with no value). Over amorphous materials of all sorts, they were 1% high and 2% for 50 bond lengths, and 1% high and 13% for 53 coordination numbers. No formation energy or thermal conductivity was compared.", "properties": {"density": {"bar": "met", "least_change_taken_as_resolved": "12%"}, "Young's modulus": {"bar": "missed, with an error in a change of 21% (23% among films), against a bar of 11% and 64% for predicting no change", "least_change_taken_as_resolved": "26%"}, "refractive index": {"bar": "missed, with an error in a change of 4.1% among films, against a bar of 3.5% and 19% for predicting no change", "least_change_taken_as_resolved": "7%"}, "dielectric constant κ": {"bar": "missed, with an error in a change of 37% (45% among films), against a bar of 15% and 90% for predicting no change", "least_change_taken_as_resolved": "57%"}, "Tauc gap": {"bar": "missed, with an error in a change of 23%, against a bar of 9% and 39% for predicting no change", "least_change_taken_as_resolved": "26%"}, "mean bond length": {"bar": "missed, with an error in a change of 2.7% among films, against a bar of 2% and 22% for predicting no change", "least_change_taken_as_resolved": "4%"}, "mean coordination number": {"bar": "missed, with an error in a change of 13% (15% among films), against a bar of 10% and 69% for predicting no change", "least_change_taken_as_resolved": "17%"}}}, "caution": "Some of these results are doubtful; see the notes after them.", "atoms_in_the_cell": {"B": 13, "N": 23, "O": 39, "Si": 21, "Zr": 6}, "density_g_per_cm3": 2.945, "youngs_modulus_gpa": 106.282, "mean_coordination": 3.9, "mean_bond_length_angstrom": 1.704, "formation_energy_ev_per_atom": -2.177, "static_dielectric_constant": 7.156, "refractive_index": 1.794, "tauc_gap_ev": 4.428, "bulk_modulus_gpa": 68.683, "shear_modulus_gpa": 42.784, "electronic_dielectric_constant": 3.139, "hse06_gap_between_levels_at_gamma_ev": 4.591, "failures": [], "structure_from_the_learned_potential": {"cubic_cell_side_angstrom": 10.781, "positions_angstrom": {"B": [[7.643, 4.393, 2.9], [4.59, 2.034, 10.246], [9.27, 1.858, 2.138], [5.306, 10.425, 4.06], [10.21, 3.433, 0.457], [6.825, 9.79, 5.905], [5.792, 5.297, 0.336], [5.676, 7.054, 4.467], [6.511, 3.998, 7.344], [0.074, 7.66, 8.458], [2.674, 1.301, 0.811], [10.637, 3.857, 2.849], [10.162, 7.17, 10.191]], "N": [[6.338, 7.299, 8.749], [1.378, 2.143, 8.368], [6.849, 3.074, 6.278], [9.173, 2.525, 0.804], [5.619, 6.111, 1.484], [6.254, 10.358, 3.0], [2.989, 8.749, 5.781], [4.375, 6.859, 3.833], [10.086, 2.574, 3.055], [3.155, 0.731, 6.451], [7.974, 6.916, 6.617], [0.243, 4.596, 3.989], [7.694, 4.146, 8.219], [6.98, 3.431, 3.453], [5.565, 10.254, 5.481], [5.422, 7.401, 5.854], [3.203, 6.008, 6.493], [4.045, 1.528, 8.96], [8.109, 9.493, 5.025], [2.772, 5.749, 1.271], [3.309, 3.192, 6.572], [8.379, 1.717, 8.385], [1.127, 7.609, 7.489]], "O": [[8.823, 7.084, 10.687], [8.704, 0.633, 2.482], [9.748, 3.285, 6.473], [10.711, 8.379, 9.603], [6.873, 9.297, 7.194], [9.575, 6.981, 4.424], [4.737, 4.788, 10.384], [5.934, 2.223, 10.374], [5.357, 4.665, 7.586], [9.439, 10.128, 7.417], [3.718, 8.154, 1.642], [2.117, 10.443, 9.25], [9.987, 6.563, 8.637], [2.22, 4.04, 10.097], [10.377, 0.392, 9.621], [4.814, 2.082, 4.529], [7.086, 4.998, 10.609], [4.63, 10.16, 10.375], [1.328, 7.05, 4.871], [4.37, 9.704, 7.944], [0.177, 4.246, 1.458], [0.471, 6.744, 2.481], [8.459, 8.752, 2.431], [6.364, 8.615, 0.711], [0.39, 6.349, 10.742], [7.974, 10.191, 9.65], [6.975, 7.11, 3.967], [1.455, 1.602, 0.216], [1.171, 4.868, 7.894], [2.922, 6.348, 9.22], [9.842, 0.855, 5.245], [0.154, 9.293, 5.504], [8.336, 5.318, 2.34], [10.427, 3.719, 9.897], [3.82, 2.084, 0.589], [3.995, 10.383, 3.702], [2.806, 0.165, 1.457], [2.004, 2.129, 4.43], [5.023, 4.539, 5.048]], "Si": [[1.087, 0.906, 9.57], [6.532, 7.636, 7.102], [4.179, 4.621, 6.433], [4.001, 10.049, 6.323], [1.337, 8.303, 5.937], [0.19, 6.27, 4.012], [4.108, 6.656, 2.107], [8.23, 7.504, 5.073], [9.037, 0.21, 8.739], [5.991, 3.229, 4.758], [8.373, 2.894, 7.165], [1.06, 5.852, 1.305], [3.202, 5.277, 10.43], [3.358, 1.994, 5.262], [3.719, 10.63, 9.127], [2.112, 6.213, 7.796], [9.622, 10.186, 5.822], [7.906, 10.121, 3.084], [3.755, 7.255, 5.433], [2.986, 1.968, 7.689], [1.06, 3.712, 9.011]], "Zr": [[0.098, 2.575, 4.953], [4.507, 9.902, 1.761], [7.999, 6.113, 8.859], [6.326, 9.162, 9.632], [7.704, 2.907, 10.039], [7.566, 7.166, 1.592]]}}, "structure_relaxed_by_dft": {"cubic_cell_side_angstrom": 10.784, "positions_angstrom": {"B": [[7.661, 4.387, 2.925], [4.589, 2.037, 10.233], [9.282, 1.857, 2.13], [5.319, 10.443, 4.066], [10.214, 3.454, 0.451], [6.823, 9.795, 5.918], [5.816, 5.287, 0.336], [5.66, 7.062, 4.459], [6.504, 3.979, 7.352], [0.022, 7.589, 8.425], [2.668, 1.326, 0.818], [10.637, 3.869, 2.854], [10.203, 7.321, 10.426]], "N": [[6.366, 7.281, 8.753], [1.373, 2.148, 8.381], [6.857, 3.065, 6.275], [9.189, 2.532, 0.796], [5.621, 6.115, 1.477], [6.267, 10.371, 3.002], [2.979, 8.752, 5.778], [4.359, 6.85, 3.827], [10.076, 2.593, 3.055], [3.154, 0.734, 6.438], [7.918, 6.887, 6.564], [0.242, 4.605, 3.99], [7.703, 4.139, 8.207], [6.983, 3.414, 3.45], [5.573, 10.272, 5.487], [5.402, 7.424, 5.84], [3.216, 6.012, 6.506], [4.063, 1.522, 8.94], [8.108, 9.49, 5.025], [2.787, 5.721, 1.281], [3.293, 3.192, 6.559], [8.377, 1.714, 8.393], [1.179, 7.642, 7.554]], "O": [[8.871, 7.091, 10.733], [8.719, 0.628, 2.467], [9.756, 3.286, 6.474], [10.637, 8.335, 9.585], [6.868, 9.283, 7.201], [9.568, 6.994, 4.397], [4.755, 4.754, 10.405], [5.941, 2.201, 10.379], [5.341, 4.636, 7.601], [9.412, 10.123, 7.42], [3.717, 8.149, 1.632], [2.123, 10.459, 9.255], [9.936, 6.544, 8.331], [2.214, 4.036, 10.115], [10.377, 0.372, 9.617], [4.809, 2.09, 4.527], [7.114, 4.997, 10.628], [4.627, 10.159, 10.38], [1.308, 7.036, 4.928], [4.363, 9.701, 7.936], [0.184, 4.269, 1.453], [0.512, 6.758, 2.506], [8.476, 8.757, 2.423], [6.37, 8.617, 0.712], [0.405, 6.423, 0.009], [7.967, 10.184, 9.666], [6.96, 7.131, 3.935], [1.431, 1.6, 0.232], [1.202, 4.885, 7.912], [2.962, 6.336, 9.246], [9.844, 0.847, 5.251], [0.139, 9.277, 5.545], [8.349, 5.317, 2.362], [10.427, 3.765, 9.894], [3.8, 2.121, 0.56], [4.002, 10.389, 3.707], [2.832, 0.197, 1.477], [1.999, 2.141, 4.402], [5.034, 4.543, 5.055]], "Si": [[1.079, 0.905, 9.581], [6.508, 7.622, 7.103], [4.177, 4.615, 6.434], [3.999, 10.051, 6.308], [1.336, 8.302, 5.983], [0.191, 6.276, 4.032], [4.107, 6.651, 2.104], [8.22, 7.506, 5.052], [9.023, 0.202, 8.746], [5.997, 3.227, 4.76], [8.376, 2.885, 7.164], [1.083, 5.844, 1.336], [3.224, 5.251, 10.447], [3.347, 1.994, 5.248], [3.728, 10.631, 9.126], [2.144, 6.235, 7.821], [9.61, 10.177, 5.825], [7.917, 10.128, 3.074], [3.741, 7.255, 5.428], [2.981, 1.967, 7.683], [1.06, 3.72, 9.013]], "Zr": [[0.097, 2.569, 4.957], [4.509, 9.904, 1.771], [8.068, 6.106, 8.795], [6.314, 9.151, 9.624], [7.699, 2.916, 10.062], [7.548, 7.166, 1.611]]}}, "notes_on_the_results": {"known_limit": "Over the 6 cells of amorphous Si₅₃B₃₃Zr₁₄ oxynitride with 37% N, 11 of the 79 B atoms have only two neighbours. The learned potential's fast quench often leaves such atoms, so boron's coordination here, and the properties that depend on it, needn't be a real glass's."}, "run_times": ["melt and quench on the learned potential PET-MAD-S 1.6 (with VASP's single points, to correct its pressure), 6 runs (99 to 102 atoms): 6,451 to 6,958 s each on 4 vCPUs (AMD EPYC).", "r²SCAN+rVV10 relaxation in VASP, 6 runs (99 to 102 atoms): 346 to 1,730 s each on 16 vCPUs (AMD EPYC, Intel Xeon).", "r²SCAN response to a field in VASP, 4 runs (99 to 102 atoms): 1,110 to 3,690 s each on 16 vCPUs (AMD EPYC, Intel Xeon).", "r²SCAN+rVV10 force constants in VASP, 4 runs (99 to 102 atoms): 607 to 1,785 s each on 16 vCPUs (AMD EPYC, Intel Xeon).", "r²SCAN+rVV10 elastic constants in VASP, 6 runs (99 to 102 atoms): 600 to 1,583 s each on 16 vCPUs (AMD EPYC, Intel Xeon).", "HSE06 levels in VASP, 4 runs (99 to 102 atoms): 147 to 277 s each on 16 vCPUs (AMD EPYC, Intel Xeon).", "r²SCAN optical spectrum in VASP, 4 runs (99 to 102 atoms): 580 to 742 s each on 16 vCPUs (AMD EPYC, Intel Xeon)."]}